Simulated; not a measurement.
{"formula": "Sr3ZnCoO6", "space_group": "C2/c", "property": "effective masses", "method": {"name": "r²SCAN+U without spin–orbit coupling or phonons, as the bare bands' conductivity masses, averaged over each edge's carriers at 300 K", "program": "The DFT code and BoltzTraP2 26.3.1", "known_error": "We have no test on magnets or on bands as narrow as its electrons', whose masses depend strongly on the functional and the U, and whose real carriers often hop as small polarons."}, "notes": ["A carrier's mass is the harmonic mean over directions.", "The distance to the next band is the least at one k-point, among the states within 0.1 eV of the edge.", "The moments are held in their order, which a real crystal may have lost at 300 K. Another order, even of nearly the same energy, can halve or double a heavy mass.", "Values are capped at 50 mₑ. A heavier mass is only rough, and the interpolation's noise can make it far too light.", "These masses can depend strongly on the U, and with the same U two codes differed by a quarter in one of our tests. Real carriers in such a crystal may hop as small polarons, which are left out.", "Coordinates of k are in the reciprocal axes of the conventional cell.", "The remaining notes are on the crystal's structure and ground state.", "The crystal's structure is within 0.1 Å of space group R-3c.", "In our tests on oxides, the gap in r²SCAN with a U missed measured ones by 0.5 eV on average, and was about as often too wide as too narrow.", "r²SCAN+U can choose the wrong magnetic order, or give one to a crystal that really has none.", "With a U, an order of the d orbitals can distort a crystal far more than it really does."], "caution": "Some of these results are doubtful; see the notes after them.", "structure": {"cell": {"a": 9.019, "b": 9.495, "c": 6.632, "beta": 93.65}, "sites": [["Sr", "4e", 0, 0.1143, 0.25], ["Sr", "8f", 0.1827, 0.4318, 0.3858], ["Zn", "4e", 0, 0.7476, 0.25], ["Co", "4c", 0.25, 0.25, 0], ["O", "8f", 0.0702, 0.3442, 0.0441], ["O", "8f", 0.1321, 0.0929, 0.9143], ["O", "8f", 0.2231, 0.3151, 0.7237]], "relaxed_in": "r²SCAN+U (U = 2.3 eV on Co)", "starting_structure": "a measured one from the Crystallography Open Database"}, "values": {"electron_mass_mₑ": 14, "electron_masses_by_direction_mₑ": {"along b": 8.9, "normal to the bc plane": 12, "along c": "over 50"}, "electron_density_of_states_mass_mₑ": 8.9, "effective_density_of_conduction_states_at_300_K_per_cm3": 6.7e+20, "conduction_bottom_at": "Γ", "distance_to_the_next_conduction_band_of_its_spin_eV": 0.27, "hole_mass_mₑ": 2.9, "hole_masses_by_direction_mₑ": {"at 29° from the normal to the bc plane": 1.4, "at 29° from c": 5.5, "along b": 7.6}, "hole_density_of_states_mass_mₑ": 5.1, "effective_density_of_valence_states_at_300_K_per_cm3": 2.9e+20, "valence_top_at": "zone-boundary point k = (0.5, 0.5, −0.5)", "distance_to_the_next_valence_band_of_its_spin_eV": 0.02}, "ground_state": {"method": "r²SCAN+U", "program": "dft", "energy_above_hull_meV_per_atom": 0, "magnetic_order": "antiferromagnetic", "kind_of_order_is_decided_in_this_method": false}, "notes_on_the_results": {"notes": ["Electrons, whose edge lies at Γ: 8.92 mₑ along b, 12.0 normal to the bc plane and 57 along c, with a harmonic mean of 14.1. Their density-of-states mass, with all bands and valleys, is 8.90 mₑ. At the edge's own wavevector, the next band of its spin lies 0.36 eV higher. Among the states within 0.1 eV of the edge, that vertical distance falls to about 0.27 eV.", "The gap of these bands, 1.66 eV, is well under HSE06's, 2.87, but HSE06 can overstate the gaps of such compounds, so either may be the nearer.", "The remaining notes are on the crystal's structure and ground state.", "The crystal's relaxation began in space group R-3c with 22 atoms in the primitive cell, and didn't keep that symmetry.", "One compound that might be among its lowest competing phases, Sr₅Co₄O₁₂ (from the Materials Project, space group P-3c1, with 126 atoms in its primitive cell), went uncalculated, so the energy above the hull may be too low.", "The magnetic order is undecided, since the lowest states are too close to rank with confidence."]}, "run_times": {"this_property": ["r²SCAN+U single point with band energies, 5 runs (22 atoms, 128 k-points, spin-polarised): from 87 s (bands at 101 k-points) to 3.8 min (bands at 320 k-points) on 16 vCPUs, summing to 13 min.", "BoltzTraP2, band interpolation and Boltzmann transport (22 atoms, 20 bands, 629 irreducible k-points): 14 s on 4 vCPUs (AMD EPYC).", "Together these used 3.4 vCPU-hours."]}}